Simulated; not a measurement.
{"formula": "Ba2PdBi5", "space_group": "I4mm", "property": "Bader charges", "method": {"name": "r²SCAN+rVV10, with Bader's analysis of the density", "program": "our DFT code", "known_error": "In our tests on over 100 crystals, our DFT code's and VASP's mean charges of an element differed by 0.01 e in the median, and by about 0.3 e at most, in perchlorates, where our DFT code's match a calculation with all the electrons."}, "notes": ["A Bader charge is not an oxidation state: in a salt it's usually smaller, and in an alloy it also counts how the atoms share the space.", "Our own script averages the atoms' charges, and gives any maximum of the density on a bond between two like atoms of a non-metal or metalloid to those atoms.", "Electrons between the atoms, as in an electride, count as an atom's unless the density has a maximum there.", "The values leave out spin–orbit coupling."], "structure": {"cell": {"a": 7.129, "c": 10.737}, "sites": [["Ba", "4b", 0, 0.5, 0], ["Pd", "2a", 0, 0, 0.1782], ["Bi", "2a", 0, 0, 0.4531], ["Bi", "8c", 0.2369, 0.2369, 0.7479]], "relaxed_in": "r²SCAN+rVV10", "starting_structure": "a calculated one from the Alexandria database"}, "values": {"mean_charges_e": {"Ba": 1.24, "Pd": -0.6, "Bi": -0.38}, "mean_basin_volumes_Å3": {"Ba": 28.8, "Pd": 27.9, "Bi": 37.5}}, "ground_state": {"method": "r²SCAN+rVV10", "program": "our DFT code", "energy_above_hull_meV_per_atom": 112, "magnetic_order": "none"}, "run_times": {"this_property": ["Our DFT code, r²SCAN+rVV10 single point with Bader charges (8 atoms, 7×7×7 k-mesh): 70 s on 4 vCPUs (Intel Xeon)."]}}